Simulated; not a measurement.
{"formula": "Ga2Te3", "space_group": "Cm", "property": "band gap", "method": {"name": "HSE06, without phonons or spin–orbit coupling, but for the values that name the coupling", "program": "dft", "known_error": "In our tests HSE06 closed several narrow gaps, of up to 0.3 eV, and an optical one of 0.75 eV. A zero can also be false where the real crystal has a lower symmetry."}, "notes": ["The calculation keeps the crystal's symmetry, so it could miss a gap that needs orbitals or charges to order, or atoms to pair."], "structure": {"cell": {"a": 13.858, "b": 3.944, "c": 11.491, "beta": 95.86}, "sites": [["Ga", "2a", 0, 0, 0], ["Ga", "2a", 0.0149, 0, 0.3374], ["Ga", "2a", 0.2443, 0, 0.8365], ["Ga", "2a", 0.7577, 0, 0.512], ["Te", "2a", 0.0582, 0, 0.7927], ["Te", "2a", 0.333, 0, 0.6437], ["Te", "2a", 0.558, 0, 0.1444], ["Te", "2a", 0.5676, 0, 0.4931], ["Te", "2a", 0.8048, 0, 0.9754], ["Te", "2a", 0.8229, 0, 0.31]], "relaxed_in": "r²SCAN+rVV10", "starting_structure": "a calculated one from the Alexandria database"}, "values": {"band_gap_eV": 0.0, "band_gap_with_spin_orbit_eV": 0.0}, "measured": ["Measured on Ga2Te3 (F-43m): band gap 1.1 eV (298 K).", "Measured on Ga2Te3 (F-43m): band gap 1.08 eV (optical absorption edge).", "Measured on Ga2Te3 (sphalerite type, F-43m): band gap 1.1 eV."], "ground_state": {"method": "r²SCAN+rVV10", "program": "dft", "energy_above_hull_meV_per_atom": 95, "band_gap_eV": 0.0, "band_gap_with_spin_orbit_eV": 0.0, "magnetic_order": "none"}, "notes_on_the_results": {"notes": ["When HSE06 is made self-consistent with spin–orbit coupling, there is still no gap.", "The remaining notes are on the crystal's structure and ground state.", "The crystal lies 95 meV per atom above another structure of this formula, one from the Materials Project in space group Cc."]}, "run_times": {"this_property": ["HSE06 single point with band energies (10 atoms, 60 k-points, bands at 4 k-points): 46 s on 16 vCPUs (AMD EPYC).", "r²SCAN+SOC single point with band energies (10 atoms, 96 k-points, with a search for the band edges over many further k-points): 35 s on 16 vCPUs (AMD EPYC).", "HSE06+SOC single point with band energies (10 atoms, 60 k-points, bands at 1 k-point): 5.3 min on 16 vCPUs (AMD EPYC).", "r²SCAN single point (10 atoms, 36 k-points): 12 s on 4 vCPUs (AMD EPYC).", "r²SCAN single point (10 atoms, 324 k-points): 22 s on 16 vCPUs (AMD EPYC).", "r²SCAN single point with band energies (10 atoms, 160 k-points, bands at 236 k-points): 34 s on 16 vCPUs (AMD EPYC).", "Together these used 2.0 vCPU-hours."]}}